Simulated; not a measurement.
{"material": "amorphous AlN", "defect": "O in place of N", "method": "These results are calculated by density functional theory, in the hybrid HSE06 unless a key names another functional. The film is modelled by 6 periodic cells, with no surface, which were chosen from 12 for a low energy and a wide gap. First the learned potential PET-MAD-S 1.6 quenched them from the melt at about 100 K/ps, with springs to keep hot anions from pairing. r²SCAN then aged each by keeping whichever of over 100 local disturbances lowered it, and r²SCAN+rVV10 relaxed it to zero stress. Plain r²SCAN then relaxed its atoms once more. Each site is a random N atom of a cell. The film only relaxes about the defect, and isn't melted or annealed with it, so an impurity that was there during growth may be bonded otherwise. Our plane-wave PAW DFT code relaxed each charge at fixed volume and spin, first in r²SCAN (500 eV) from distorted starts and from the neighbouring charges' structures, and then in HSE06 (450 eV) from the best of those, at the k-point (¼, ¼, ¼), with Γ too for the band edges. Spin–orbit coupling and zero-point motion are left out. Charged cells have Kumagai and Oba's correction, and vertical levels that of Gake et al., both in our own code, with the film's dielectric constants from perturbation theory in r²SCAN, at Γ in one to three of its cells.", "known_error": "In our tests, mostly on vacancies, H and main-group guests in oxides and nitrides, a site's thermodynamic level in HSE06 moved by 0.05 eV in VASP at the same structures (root mean square), by 0.2 in a cell four times as large, and by 0.2 with 60% more starts, which moved a mean of six sites by 0.1. Most hardly moved, and a few by 1 eV or more. Those starts moved HSE06's vertical levels by 0.4 eV, and formation energies in both HSE06 and r²SCAN by 0.2, apart from two sites in Si₃N₄. Where we compared them, HSE06's gaps of such cells lay from about 1.5 eV under measured ones (SiO₂ and AlN) to about 1 over (Nb₂O₅), so whether a level near an edge is in a real film's gap isn't settled.", "check_against_measurements": "We found no measured level of an identified defect in an amorphous nitride. In HSE06, eleven vertical levels in amorphous oxides were 0.9 eV from measured absorption, photoemission and detrapping energies (root mean square), which misses our bar of 0.6, though an absorption also has the attraction that these leave out. The error in a change was 1.2 eV, against 2.1 for predicting none. HSE06's thermodynamic levels in two silicate glasses failed against redox potentials in melts: under 80% of pairs were in order, and changes were worse than predicting none. A melt compensates each charge and these cells don't, and the errors follow the defect's charge, by about 1 eV for each unit.", "warnings": [], "definitions": "A level is the Fermi level at which two relaxed charges are equal in energy, whatever barrier lies between them. A vertical level keeps the atoms of its first charge, and has no attraction between electron and hole. Each method's edges are its own highest filled and lowest empty levels of the same cell with nothing added. They can be tail states, and they and the film's own traps can lie on the miscoordinated atoms that a fast quench leaves. U is the level at which a charge gains an electron less that at which it loses one. It is given only at sites where every carrier is on or beside the defect, so its mean needn't be the difference of the mean levels. A carrier counts as spread if under about half of it lies in a sphere of 15 atoms' volume. So small a cell can't hold a shallow, hydrogen-like state. A state with no unpaired electron is spin-restricted. Each method has its own state of each charge, which is the lowest that it found, except that one with a spread carrier has to be 0.7 eV lower to count, and one with a carrier trapped elsewhere 0.5 eV. Charges that weren't tried can be lower, as the film itself can trap further carriers. A bond is any contact within 0.45 Å of the covalent radii's sum that no third atom bridges at over 80°. Formation energies have the Fermi level at the method's own valence edge, and exchange atoms with O₂ molecules and N₂ molecules. They leave out what the glass itself gained, where undoing the defect shows a gain.", "charges_tried": ["+1", "0", "−1"], "sites": 6, "levels": [{"charges": "+1/0", "above_valence_edge_in_hse06_ev": {"mean": 2.94, "standard_deviation": 0.26, "sites": 6}, "below_conduction_edge_in_hse06_ev": {"mean": 0.57, "standard_deviation": 0.19, "sites": 6}, "above_valence_edge_by_site_in_hse06_ev": [3.05, 2.9, 2.7, 3.39, 2.69, 2.93], "above_valence_edge_in_r2scan_ev": {"mean": 2.29, "standard_deviation": 0.25, "sites": 6}, "notes_on_hse06": ["At all 6 sites a carrier lies mainly on the film's atoms beyond the defect's first neighbours at charge 0, in a trap that the film has anyway or that the defect made."]}, {"charges": "0/−1", "above_valence_edge_in_hse06_ev": {"mean": 2.82, "standard_deviation": 0.25, "sites": 6}, "below_conduction_edge_in_hse06_ev": {"mean": 0.7, "standard_deviation": 0.17, "sites": 6}, "above_valence_edge_by_site_in_hse06_ev": [3.19, 2.67, 2.49, 2.99, 2.87, 2.68], "above_valence_edge_in_r2scan_ev": {"mean": 2.32, "standard_deviation": 0.27, "sites": 6}, "notes_on_hse06": ["At all 6 sites a carrier lies mainly on the film's atoms beyond the defect's first neighbours at charge 0 and −1, in a trap that the film has anyway or that the defect made."]}, {"charges": "+1/−1", "above_valence_edge_in_hse06_ev": {"mean": 2.88, "standard_deviation": 0.23, "sites": 6}, "below_conduction_edge_in_hse06_ev": {"mean": 0.64, "standard_deviation": 0.14, "sites": 6}, "above_valence_edge_by_site_in_hse06_ev": [3.12, 2.78, 2.59, 3.19, 2.78, 2.81], "above_valence_edge_in_r2scan_ev": {"mean": 2.3, "standard_deviation": 0.23, "sites": 6}, "notes_on_hse06": ["At all 6 sites a carrier lies mainly on the film's atoms beyond the defect's first neighbours at charge −1, in a trap that the film has anyway or that the defect made."]}], "states_in_hse06": [{"charge": "+1", "sites_where_it_is_the_lowest_of_the_charges_tried_somewhere_in_the_gap": 6, "sites_by_unpaired_electrons": {"0": 6}, "bonds_of_the_added_O": {"Al": {"mean_number": 3.3, "mean_length_angstrom": 1.9}}, "formation_energy_in_hse06_ev": {"mean": -4.61, "standard_deviation": 0.4, "sites": 6}, "formation_energy_in_r2scan_ev": {"mean": -4.03, "standard_deviation": 0.42, "sites": 6}}, {"charge": "0", "sites_by_where_its_carriers_lie": {"some trapped elsewhere in the film": 6}, "sites_where_it_is_the_lowest_of_the_charges_tried_somewhere_in_the_gap": 2, "sites_by_unpaired_electrons": {"1": 6}, "sites_by_element_with_most_spin": {"Al": 6}, "spin_on_the_added_O_where_the_state_has_unpaired_electrons": {"mean": 0.0, "standard_deviation": 0.0, "sites": 6}, "bonds_of_the_added_O": {"Al": {"mean_number": 3.5, "mean_length_angstrom": 1.93}}, "formation_energy_in_hse06_ev": {"mean": -1.67, "standard_deviation": 0.41, "sites": 6}, "formation_energy_in_r2scan_ev": {"mean": -1.74, "standard_deviation": 0.42, "sites": 6}}, {"charge": "−1", "sites_by_where_its_carriers_lie": {"some trapped elsewhere in the film": 6}, "sites_where_it_is_the_lowest_of_the_charges_tried_somewhere_in_the_gap": 6, "sites_by_unpaired_electrons": {"0": 6}, "bonds_of_the_added_O": {"Al": {"mean_number": 3.0, "mean_length_angstrom": 1.86}}, "formation_energy_in_hse06_ev": {"mean": 1.15, "standard_deviation": 0.56, "sites": 6}, "formation_energy_in_r2scan_ev": {"mean": 0.58, "standard_deviation": 0.56, "sites": 6}}], "film": {"cells": 6, "atoms_in_a_cell": {"Al": 54, "N": 54}, "atoms_of_all_its_cells_by_number_of_bonds_in_r2scan": {"Al": {"3": 6, "4": 301, "5": 17}, "N": {"3": 14, "4": 291, "5": 19}}, "density_in_r2scan_rvv10_g_per_cm3": 3.12, "static_dielectric_constant_in_r2scan": 9.81, "electronic_dielectric_constant_in_r2scan": 4.37, "gap_in_hse06_ev": 3.52, "gap_in_r2scan_ev": 2.77, "cells_found_to_trap_one_hole_stably_with_nothing_added_in_hse06": "6 of 6", "level_of_that_hole_above_valence_edge_in_hse06_ev": {"mean": 0.6, "standard_deviation": 0.09, "sites": 6}, "cells_found_to_trap_one_electron_stably_with_nothing_added_in_hse06": "5 of 6", "level_of_that_electron_above_valence_edge_in_hse06_ev": {"mean": 3.32, "standard_deviation": 0.23, "sites": 6}}, "run_times": ["a batch of r²SCAN relaxations in our DFT code, 95 runs (108 atoms): 9 to 489 s each on 16 vCPUs (AMD EPYC, Intel Xeon).", "a batch of r²SCAN single points in our DFT code, 6 runs (108 atoms): 7 to 10 s each on 16 vCPUs (AMD EPYC).", "a batch of HSE06 relaxations in our DFT code, 32 runs (2 to 108 atoms): 13 to 916 s each on 16 vCPUs (AMD EPYC, Intel Xeon).", "a batch of HSE06 single points in our DFT code, 6 runs (108 atoms): 16 to 23 s each on 16 vCPUs (AMD EPYC)."]}